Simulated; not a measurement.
{"formula": "SrNi2Sn2", "space_group": "Fddd", "property": "plasma frequency and Fermi velocity", "method": {"name": "r²SCAN", "program": "The DFT code and BoltzTraP2 26.3.1", "known_error": "In our tests on 28 metals, its plasma frequencies missed the measured ones by 13% in the median and were mostly too high, most of all in the magnets Fe and FeSn, at 1.7 and 2.6 times the measured."}, "notes": ["BoltzTraP2 interpolated the bands from 1109 irreducible k-points. The sums over the Fermi surface are at 300 K, without spin–orbit coupling. The plasma frequency is Drude's, unscreened. All electrons are taken to have one mean free path λ, which isn't calculated. Correlations that make electrons heavier are left out."], "caution": "The crystal's structure or ground state is in some doubt; see the notes after the results.", "values": {"plasma_frequency_eV": 3.36, "rms_fermi_velocity_1e5_m_per_s": 4.03, "resistivity_times_mean_free_path_1e-16_ohm_m2": 18.4, "lowest_plasma_frequency_eV": 3.11, "highest_plasma_frequency_eV": 3.63, "resistivity_times_mean_free_path_along_best_axis_1e-16_ohm_m2": 15.5, "resistivity_times_mean_free_path_along_worst_axis_1e-16_ohm_m2": 20.9}, "structure": {"origin_choice": 2, "cell": {"a": 5.927, "b": 11.227, "c": 13.056}, "sites": [["Sr", "8a", 0.125, 0.125, 0.125], ["Ni", "16g", 0.125, 0.125, 0.5246], ["Sn", "16f", 0.125, 0.4342, 0.125]], "relaxed_in": "r²SCAN", "starting_structure": "a calculated one from the Alexandria database"}, "ground_state": {"method": "r²SCAN", "program": "dft", "energy_above_hull_meV_per_atom": 37, "magnetic_order": "none"}, "notes_on_the_results": {"notes": ["The plasma frequency is 3.63 eV along a, 3.31 along b and 3.11 along c, with a root mean square of 3.36. On their own k-mesh, these sums have 0.58 states per eV and atom at the Fermi level.", "The resistivity times λ is 15.5 × 10⁻¹⁶ Ω m² along a, 19.8 along b and 20.9 along c, with a harmonic mean of 18.4.", "The remaining notes are on the crystal's structure and ground state.", "Another structure of this formula, one from OQMD in space group P4/nmm, lies 14 meV per atom below the crystal."]}, "run_times": {"this_property": ["r²SCAN single point with band energies, 7 runs (10 atoms, 240 k-points): from 16 s (bands at 95 k-points) to 48 s (bands at 320 k-points) on 16 vCPUs (Intel Xeon), summing to 3.9 min.", "BoltzTraP2, band interpolation and Boltzmann transport, 4 runs (10 atoms, 7 bands): from 4 s (95 irreducible k-points) to 8 s (1,109 irreducible k-points) on 4 vCPUs (Intel Xeon), summing to 20 s.", "Together these used 63 vCPU-minutes."]}}